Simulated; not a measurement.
{"formula": "Ca2ScRuO6", "space_group": "P2_1/c", "property": "surface energy and band edges", "of": {"face": "(0 1 0)", "termination": "O, with O at 0.09 Å and Ca at 0.89 Å beneath it as cut"}, "method": {"name": "r²SCAN on a slab, with HSE06 for the band edges that are marked so", "program": "dft", "known_error": "Magnets with a gap are untested, and on ten faces of other crystals ionisation energies were on average 0.8 eV too low in r²SCAN and 0.4 eV off in HSE06, and up to 1.7 and 1.1 too low."}, "notes": ["The slab was started in the crystal's magnetic order, and no other was tried at the face.", "The band edges are the crystal's own, and leave out the face's states in the gap.", "The moments are sizes, for each element's outermost atoms, however deep those lie. Each is within a sphere whose radius is about 0.4 of its atom's shortest bond, so a change in that bond at the face changes the value by that alone.", "The cut breaks 14.2 Ca–O (2.41 to 2.59 Å), 4.7 Ru–O (1.96 Å) and 4.7 Sc–O (2.09 Å) bonds per nm², for the two new faces together.", "The slab's atoms weren't shaken in DFT, so any distortion that orders the orbitals at the face may have been missed. In our tests with a U on six faces whose ions have a choice of orbitals, shaking lowered two surface energies, by 12 and 23%.", "The slab is bare and stoichiometric. A learned potential (PET-OMat) chose its cut and starting positions, from which r²SCAN relaxed it, with its middle held. A reconstruction may have been missed.", "The remaining notes are on the crystal's structure and ground state.", "r²SCAN can choose the wrong magnetic order, or give one to a crystal that really has none."], "caution": "The crystal's structure or ground state is in some doubt; see the notes after the results.", "values": {"surface_energy_J_per_m2": 1.47, "ionisation_energy_eV": 5.89, "electron_affinity_eV": 4.91, "ionisation_energy_hse06_eV": 6.88, "electron_affinity_hse06_eV": 4.63, "gap_at_face_eV": 0.78, "filled_surface_states_above_valence_top_eV": 0.2, "tensile_surface_stress_averaged_over_directions_N_per_m": 0.1, "outer_atoms_move_out_from_slab_middle_A": {"O": -0.28}, "moment_within_spheres_of_topmost_atoms_μB": {"Ru": 1.35}, "their_moment_within_spheres_in_the_crystal_μB": {"Ru": 1.57}}, "structure": {"cell": {"a": 5.436, "b": 5.6, "c": 9.466, "beta": 124.83}, "sites": [["Ca", "4e", 0.2629, 0.0534, 0.7497], ["Sc", "2a", 0, 0, 0], ["Ru", "2d", 0.5, 0, 0.5], ["O", "4e", 0.1656, 0.0298, 0.2589], ["O", "4e", 0.2586, 0.6962, 0.0476], ["O", "4e", 0.358, 0.2127, 0.0504]], "relaxed_in": "r²SCAN", "starting_structure": "a calculated one from the Alexandria database", "slab": {"atoms": 60, "thickness_A": 16.8, "surface_cell": {"a": 5.44, "b": 7.77, "gamma": 90.2}}}, "ground_state": {"method": "r²SCAN", "program": "dft", "energy_above_hull_meV_per_atom": 0, "magnetic_order": "antiferromagnetic"}, "notes_on_the_results": {"notes": ["The remaining notes are on the crystal's structure and ground state.", "Without a U, the gap in r²SCAN of a compound with moments on an open d shell can be several times too narrow.", "The ground state leaves out spin–orbit coupling, which is strong on Ru, and can change or remove the moments, and with them the order and any gap."]}, "run_times": {"this_property": ["The learned potential PET-OMat, first guess at the structure, which DFT may not use (20 atoms): 11 s on 4 vCPUs (Intel Xeon).", "The learned potential PET-OMat, screening and relaxations of candidate slabs, 3 runs (at most 96 atoms): from 2.0 min (1 face) to 4.7 min (14 faces) on 16 vCPUs, summing to 9.2 min.", "r²SCAN single point, 13 runs (spin-polarised): from 28 s (40 atoms, 9 k-points, cell with vacuum) to 5.1 min (60 atoms, 70 k-points, cell with vacuum) on 16 vCPUs (AMD EPYC), summing to 21 min.", "r²SCAN single point, 4 runs (spin-polarised): from 75 s (20 atoms, 168 k-points) to 4.9 min (40 atoms, 36 k-points, cell with vacuum) on 4 vCPUs (Intel Xeon), summing to 9.7 min.", "r²SCAN relaxation in a fixed cell, 9 runs (spin-polarised, cell with vacuum): from 64 s (40 atoms, 12 k-points, 6 steps) to 5.1 min (60 atoms, 35 k-points, 6 steps) on 16 vCPUs (AMD EPYC), summing to 19 min.", "r²SCAN single point with band energies, 6 runs (spin-polarised): from 8 s (20 atoms, 36 k-points, bands at 1 k-point) to 7.0 min (60 atoms, 70 k-points, bands at 29 k-points, cell with vacuum) on 16 vCPUs (AMD EPYC), summing to 17 min.", "HSE06 single point with band energies (20 atoms, 36 k-points, bands at 4 k-points, spin-polarised): 48 s on 16 vCPUs (AMD EPYC).", "HSE06 single point, 4 runs (40 atoms, spin-polarised, cell with vacuum): from 2.4 min (9 k-points) to 3.6 min (12 k-points) on 16 vCPUs (AMD EPYC), summing to 12 min.", "Together these used 22 vCPU-hours.", "These runs were for 4 cuts of its faces together."]}}